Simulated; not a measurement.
{"formula": "NaAlGe", "space_group": "P4/nmm", "property": "sound speeds, the Debye temperature, and rough estimates of the thermal conductivity", "method": {"name": "Christoffel's equation for sound, starting from the crystal as relaxed in BEEF-vdW", "program": "VASP 6.6.1", "run_in": "BEEF-vdW", "by_quantity": ["Debye temperature, longitudinal speed of sound, transverse speed of sound: BEEF-vdW, from the elastic constants"], "in_general": "The elastic constants, from strained cells in the ground state's own method, give the speeds and the Debye temperature. Cahill's model gives the conductivity of a glass, and Slack's formula a rough one for the crystal, with no scattering calculated and the anharmonicity guessed from Poisson's ratio. In our test on 51 measured crystals, with r²SCAN's elastic constants, Slack's was typically off by a factor of 2.6, either way. The ground state's own program gives the stresses. Our own scripts fit the elastic constants to them, and apply the published formulas."}, "values": {"longitudinal_sound_speed_of_a_polycrystal_in_km/s": 4.68, "shear_sound_speed_of_a_polycrystal_in_km/s": 2.67, "Debye_mean_of_the_sound_speeds_in_km/s": 2.96, "highest_sound_speed_in_any_direction_in_km/s": 5.18, "lowest_sound_speed_in_any_direction_in_km/s": 2.34, "acoustic_impedance_of_a_polycrystal_in_MRayl": 14.7, "Debye_temperature_from_the_elastic_constants_in_K": 316, "least_lattice_thermal_conductivity_at_300_K_by_Cahill's_model_in_W/(m_K)": 0.67, "lattice_thermal_conductivity_at_300_K_by_Slack's_formula_in_W/(m_K)": null}, "structure": {"origin_choice": 2, "cell": {"a": 4.176, "c": 7.446}, "sites": [["Na", "2c", 0.25, 0.25, 0.3599], ["Al", "2a", 0.75, 0.25, 0], ["Ge", "2c", 0.25, 0.25, 0.7831]], "relaxed_in": "BEEF-vdW", "starting_structure": "a measured one from the Crystallography Open Database"}, "notes_on_the_results": {"notes": ["Sound, from the elastic constants by VASP's BEEF-vdW: in a polycrystal 4.68 km/s lengthwise and 2.67 in shear, from a bulk modulus of 38.7 GPa, a shear modulus of 22.4 GPa and a density of 3.14 g/cm³. Its acoustic impedance is 14.7 MRayl.", "The three waves' speeds in km/s are 5.18, 2.53 and 2.34 along a; 4.52, 2.53 and 2.53 along c. Over all directions they range from 2.34 to 5.18.", "Debye temperature: 316 K, from a mean speed of 2.96 km/s, which is over the single crystal's directions and weights the slowest waves most.", "Cahill's model gives 0.67 W/(m K) at 300 K for the conductivity that its lattice would have as a glass, which is roughly the least that it could have.", "In BEEF-vdW it is a metal, whose electrons carry and scatter heat, so Slack's estimate is left out."]}, "run_times": {"this_calculation": ["The learned potential PET-OMat, finite-difference Hessian to precondition DFT's relaxation, 4 runs (6 atoms): 9 s each on 4 vCPUs (Intel Xeon), summing to 36 s.", "VASP, BEEF-vdW relaxation in a fixed cell for the elastic constants, 4 runs (6 atoms, 2,304 k-points): from 5.0 min (3 steps) to 16 min (4 steps) on 16 vCPUs, summing to 39 min.", "Together these used 10 vCPU-hours."]}}